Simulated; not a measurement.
{"formula": "Yb3SbBr3", "space_group": "Pm-3m", "property": "electric field gradients and quadrupole couplings", "method": {"name": "r²SCAN+rVV10", "program": "dft", "known_error": "In our tests on 74 crystals, 83 quadrupole couplings of various elements lay typically 10% from the measured ones, and within 25% four times in five, though small ones can be far off."}, "notes": ["The gradients are for atoms at rest. Vzz is the tensor's principal value of largest size. A coupling is the size of eQVzz/h, for the isotope's tabulated quadrupole moment Q (Stone, IAEA, INDC(NDS)-0833, 2021).", "Spin–orbit coupling is left out, which can move the gradients at and beside Yb and Sb. In our tests it moved some heavy elements' by next to nothing, and Bi's in Bi₂Se₃ by over half.", "The remaining notes are on the crystal's structure and ground state.", "r²SCAN binds trivalent Yb too weakly, by about 0.6 eV for each Yb atom beyond its usual error, and divalent YbCl₂ by 0.4, in our tests against measurement."], "caution": "The crystal's structure or ground state is in some doubt; see the notes after the results.", "structure": {"cell": {"a": 5.984}, "sites": [["Yb", "3c", 0, 0.5, 0.5], ["Sb", "1b", 0.5, 0.5, 0.5], ["Br", "3d", 0.5, 0, 0]], "relaxed_in": "r²SCAN+rVV10", "starting_structure": "a calculated one from the Open Quantum Materials Database"}, "values": {"sites": {"Yb": {"Vzz_1e21_V_per_m2": null}, "Sb": {"Vzz_1e21_V_per_m2": 0.0}, "Br": {"Vzz_1e21_V_per_m2": -12.2, "asymmetry": 0.0, "Vzz_axis": "along ⟨100⟩", "isotope": "79Br", "quadrupole_coupling_size_MHz": 90.9, "highest_NQR_line_MHz": 45.4}}}, "ground_state": {"method": "r²SCAN+rVV10", "program": "dft", "energy_above_hull_meV_per_atom": 17, "magnetic_order": "none"}, "notes_on_the_results": {"notes": ["In 10²¹ V/m², Vzz comes out as −21.2 (asymmetry 0.00) at Yb. That isn't given as a value, since the f shell may be partly filled, and this calculation can't be relied on for which of its orbitals are filled.", "Among the atoms of Br, Vzz lies along 3 different directions.", "By Löwdin's projections, Br's p orbital along the axis of Vzz holds 1.82 electrons, and the two across it 1.74 each on average. These counts move charge from anions to cations, so they compare only between sites with like neighbours, and to about 0.03 electron. In our tests an imbalance of under 0.2 electron followed the gradient poorly.", "The remaining notes are on the crystal's structure and ground state.", "r²SCAN puts ytterbium's filled 4f states too high, which often closes a gap. In that functional the crystal's electrons nearly fill whole bands, so the real one may well be a semiconductor.", "Spin–orbit coupling takes the ground state's density of states at the Fermi level from 0.09 to 5.19 per eV per atom. So large a change may come from a sharp peak, and is then unreliable."]}, "run_times": {"this_property": ["r²SCAN+rVV10 single point with electric field gradients (7 atoms, 2,048 k-points): 9 s on 16 vCPUs (Intel Xeon).", "r²SCAN+rVV10 single point with electric field gradients (7 atoms, 864 k-points): 22 s on 4 vCPUs (Intel Xeon).", "r²SCAN+rVV10 single point (7 atoms, 500 k-points): 14 s on 4 vCPUs (Intel Xeon).", "Together these used 4.8 vCPU-minutes."]}}